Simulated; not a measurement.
{"formula": "Y2HfO5", "space_group": "Pnma", "property": "phonon spectrum", "method": {"name": "harmonic phonons by finite displacements in r²SCAN", "program": "The DFT code for the forces and phonopy 4.13 for the interpolation, with our own scripts for the force constants and sums", "known_error": "In our tests of r²SCAN on insulators without moments, the highest optical frequency at Γ, without any longitudinal shift, was typically 1.3% from the measured one (91 crystals) and the entropy at 298 K 1.2% (62), with nine in ten within about 6 and 4%, but one soft polar mode was 30% too low."}, "notes": ["The force constants are from frozen waves at 8 distinct wavevectors, on a superlattice that is at least 7 Å across.", "The LO–TO splitting is from Born charges and ε∞ found by perturbation theory with r²SCAN.", "The optical frequencies at Γ are without the shift of the longitudinal modes.", "On a superlattice under 10 Å across the displacements may be off by 5% or more, since it has few of the long waves on which they rest.", "The sums over the modes are given whether or not the crystal survives to each temperature, and leave out anharmonicity and thermal expansion.", "An instability between the calculated wavevectors could be missed, as could a weak one to a uniform strain.", "The Debye temperature is that of a Debye spectrum with the same mean frequency, and can lie far from the usual one, which rests on the sound waves.", "The dispersion's lines are in the reciprocal axes of the conventional cell, and run from Γ up to the wave that doubles the primitive cell. A point with * is interpolated, which is least sure for the lowest branches, and can make a real mode imaginary. At ζ = 0 the longitudinal modes have their shift for that direction. On a superlattice under 10 Å across, a low mode with * can be off by half or more, as one was in our test of HfVGe. Only the lowest and the highest modes are listed, and … stands for the rest.", "Wavevectors q are in the reciprocal axes of the conventional cell.", "The values leave out spin–orbit coupling.", "The remaining notes are on the crystal's structure and ground state.", "The gap in r²SCAN is typically 20 to 30% too narrow, by our tests."], "values": {"has_imaginary_modes": false, "highest_frequency_cm-1": 814, "optical_frequencies_at_gamma_cm-1": [61, 71, 77, 79, 85, 87, 94, 116, 116, 120, 120, 126, 127, 128, 128, 128, 128, 145, 145, 153, 154, 159, 167, 168, 172, 192, 198, 200, 210, 211, 212, 221, 230, 230, 234, 239, 245, 254, 255, 255, 256, 256, 261, 285, 286, 291, 292, 295, 299, 329, 341, 344, 352, 358, 360, 362, 366, 367, 376, 383, 386, 386, 388, 389, 407, 407, 409, 446, 446, 459, 471, 475, 482, 486, 508, 522, 531, 564, 564, 600, 624, 625, 668, 669, 670, 670, 675, 698, 698, 744, 744, 750, 753], "highest_longitudinal_frequency_at_gamma_cm-1": 775, "frequencies_at_zone_boundary_cm-1": {"q = (0, 0, 1/2)": [38, 38, 52, 52, 72, 72, 82, 82, 96, 96, 111, 111, 119, 119, 127, 127, 128, 128, 133, 133, 136, 136, 152, 152, 162, 162, 183, 183, 190, 190, 198, 198, 210, 210, 228, 228, 237, 237, 248, 248, 252, 252, 257, 257, 260, 260, 284, 284, 292, 292, 314, 314, 333, 333, 356, 356, 359, 359, 364, 364, 366, 366, 375, 375, 395, 395, 424, 424, 432, 432, 433, 433, 461, 461, 489, 489, 513, 513, 521, 521, 582, 582, 623, 623, 669, 669, 670, 670, 677, 677, 700, 700, 743, 743, 755, 755], "q = (1/2, 0, 0)": [41, 41, 46, 46, 83, 83, 84, 84, 88, 88, 100, 100, 112, 112, 126, 126, 133, 133, 140, 140, 141, 141, 147, 147, 159, 159, 184, 184, 189, 189, 200, 200, 213, 213, 230, 230, 237, 237, 241, 241, 256, 256, 258, 258, 260, 260, 287, 287, 289, 289, 302, 302, 347, 347, 350, 350, 352, 352, 370, 370, 380, 380, 385, 385, 391, 391, 408, 408, 409, 409, 446, 446, 474, 474, 483, 483, 502, 502, 534, 534, 564, 564, 621, 621, 668, 668, 670, 670, 678, 678, 688, 688, 744, 744, 767, 767], "q = (1/2, 0, 1/2)": [62, 62, 64, 64, 67, 67, 69, 69, 93, 93, 114, 114, 116, 116, 117, 117, 134, 134, 140, 140, 146, 146, 147, 147, 158, 158, 159, 159, 195, 195, 198, 198, 220, 220, 235, 235, 238, 238, 244, 244, 251, 251, 256, 256, 261, 261, 286, 286, 290, 290, 299, 299, 341, 341, 355, 355, 360, 360, 360, 360, 379, 379, 381, 381, 392, 392, 409, 409, 433, 433, 433, 433, 464, 464, 489, 489, 513, 513, 525, 525, 587, 587, 607, 607, 670, 670, 670, 670, 678, 678, 690, 690, 744, 744, 766, 766], "q = (0, 1/2, 0)": [114, 114, 118, 118, 121, 121, 132, 132, 134, 134, 137, 137, 144, 144, 149, 149, 151, 151, 155, 155, 174, 174, 185, 185, 194, 194, 201, 201, 204, 204, 206, 206, 225, 225, 240, 240, 245, 245, 255, 255, 256, 256, 264, 264, 280, 280, 287, 287, 293, 293, 296, 296, 312, 312, 318, 318, 343, 343, 350, 350, 365, 365, 384, 384, 400, 400, 406, 406, 424, 424, 430, 430, 480, 480, 485, 485, 518, 518, 519, 519, 582, 582, 582, 582, 602, 602, 608, 608, 654, 654, 665, 665, 810, 810, 814, 814], "q = (0, 1/2, 1/2)": [115, 115, 119, 119, 123, 123, 130, 130, 131, 131, 143, 143, 149, 149, 153, 153, 155, 155, 157, 157, 162, 162, 180, 180, 197, 197, 202, 202, 207, 207, 212, 212, 229, 229, 232, 232, 239, 239, 251, 251, 258, 258, 264, 264, 279, 279, 285, 285, 288, 288, 298, 298, 313, 313, 317, 317, 343, 343, 355, 355, 363, 363, 390, 390, 404, 404, 412, 412, 425, 425, 434, 434, 465, 465, 471, 471, 522, 522, 524, 524, 587, 587, 587, 587, 602, 602, 602, 602, 654, 654, 665, 665, 810, 810, 814, 814], "q = (1/2, 1/2, 0)": [116, 116, 116, 116, 125, 125, 125, 125, 137, 137, 137, 137, 145, 145, 145, 145, 155, 155, 155, 155, 176, 176, 176, 176, 200, 200, 200, 200, 203, 203, 203, 203, 230, 230, 230, 230, 255, 255, 255, 255, 260, 260, 260, 260, 282, 282, 282, 282, 290, 290, 290, 290, 327, 327, 327, 327, 349, 349, 349, 349, 367, 367, 367, 367, 398, 398, 398, 398, 432, 432, 432, 432, 483, 483, 483, 483, 519, 519, 519, 519, 582, 582, 582, 582, 605, 605, 605, 605, 660, 660, 660, 660, 812, 812, 812, 812], "q = (1/2, 1/2, 1/2)": [117, 117, 117, 117, 124, 124, 124, 124, 134, 134, 134, 134, 151, 151, 151, 151, 159, 159, 159, 159, 172, 172, 172, 172, 201, 201, 201, 201, 207, 207, 207, 207, 227, 227, 227, 227, 252, 252, 252, 252, 258, 258, 258, 258, 281, 281, 281, 281, 289, 289, 289, 289, 326, 326, 326, 326, 352, 352, 352, 352, 367, 367, 367, 367, 405, 405, 405, 405, 434, 434, 434, 434, 468, 468, 468, 468, 523, 523, 523, 523, 587, 587, 587, 587, 602, 602, 602, 602, 660, 660, 660, 660, 812, 812, 812, 812]}, "dispersion_cm-1": {"(ζ, 0, 0)": {"ζ = 0": [0, 0, 0, 61, 71, 77, 79, 85, 87, 94, 116, 117, 120, 123, 126, 127, 128, "…", 698, 744, 744, 753, 775], "ζ = 1/4*": [21, 24, 43, 63, 64, 79, 79, 81, 87, 102, 103, 112, 113, 116, 123, "…", 696, 744, 744, 759, 773], "ζ = 1/2": [41, 41, 46, 46, 83, 83, 84, 84, 88, 88, 100, 100, 112, 112, 126, 126, 133, 133, 140, 140, 141, 141, 147, 147, 159, 159, 184, 184, 189, 189, "…", 670, 670, 678, 678, 688, 688, 744, 744, 767, 767]}, "(0, ζ, 0)": {"ζ = 0": [0, 0, 0, 61, 71, 77, 79, 85, 87, 94, 116, 116, 120, 120, 126, 127, 128, "…", 742, 744, 744, 750, 753], "ζ = 1/4*": [61, 77, 85, 88, 99, 102, 109, 118, 121, 121, 125, 125, 126, 133, 134, "…", 695, 780, 781, 783, 795], "ζ = 1/2": [114, 114, 118, 118, 121, 121, 132, 132, 134, 134, 137, 137, 144, 144, 149, 149, 151, 151, 155, 155, 174, 174, 185, 185, 194, 194, 201, 201, 204, 204, "…", 608, 608, 654, 654, 665, 665, 810, 810, 814, 814]}, "(0, 0, ζ)": {"ζ = 0": [0, 0, 0, 61, 71, 77, 79, 85, 87, 95, 116, 116, 120, 120, 126, 127, 128, "…", 700, 744, 744, 750, 758], "ζ = 1/4*": [20, 28, 40, 58, 71, 75, 77, 83, 87, 102, 115, 117, 119, 120, 125, "…", 700, 743, 744, 751, 757], "ζ = 1/2": [38, 38, 52, 52, 72, 72, 82, 82, 96, 96, 111, 111, 119, 119, 127, 127, 128, 128, 133, 133, 136, 136, 152, 152, 162, 162, 183, 183, 190, 190, "…", 670, 670, 677, 677, 700, 700, 743, 743, 755, 755]}}, "density_of_states": {"bin_width_cm-1": 50, "percent_of_modes": [1, 5, 13, 11, 11, 12, 7, 9, 6, 4, 4, 4, 4, 4, 1, 2, 1]}, "mean_frequency_cm-1": 334, "mean_frequency_by_element_cm-1": {"Y": 183, "Hf": 182, "O": 425}, "debye_temperature_of_the_mean_frequency_K": 641, "widest_gap_cm-1": 20, "branch_groups": [{"branches": 80, "range_cm-1": [0, 544], "kinetic_energy_percent": {"O": 56, "Y": 30, "Hf": 14}}, {"branches": 16, "range_cm-1": [564, 814], "kinetic_energy_percent": {"O": 96}}], "zero_point_energy_meV_per_atom": 62.2, "vibrational_free_energy_meV_per_atom": {"50 K": 62, "100 K": 60, "200 K": 51, "298 K": 34, "600 K": -57, "1000 K": -232}, "vibrational_entropy_J_per_K_mol_atoms": {"50 K": 1.2, "100 K": 4.9, "200 K": 13.4, "298 K": 20.5, "600 K": 35.8, "1000 K": 48.0}, "isochoric_heat_capacity_J_per_K_mol_atoms": {"50 K": 2.9, "100 K": 8.5, "200 K": 16.0, "298 K": 19.7, "600 K": 23.3, "1000 K": 24.3}, "isochoric_specific_heat_at_298_K_J_per_g_K": 0.361, "mean_on_site_force_constant_N_per_m": {"Y": 205, "Hf": 539, "O": 199}, "rms_displacement_along_one_axis_at_298_K_Å": {"Y": 0.066, "Hf": 0.058, "O": 0.081}, "rms_displacement_along_one_axis_at_0_K_Å": {"Y": 0.035, "Hf": 0.027, "O": 0.056}, "rms_displacement_by_axis_at_298_K_Å": {"Y": {"a": 0.069, "b": 0.063, "c": 0.066}, "Hf": {"a": 0.058, "b": 0.054, "c": 0.06}, "O": {"a": 0.081, "b": 0.076, "c": 0.084}}}, "structure": {"cell": {"a": 10.605, "b": 3.724, "c": 11.491}, "sites": [["Y", "4c", 0.1281, 0.25, 0.2265], ["Y", "4c", 0.1301, 0.25, 0.5609], ["Hf", "4c", 0.1625, 0.25, 0.8904], ["O", "4c", 0.2347, 0.25, 0.0543], ["O", "4c", 0.2436, 0.25, 0.7332], ["O", "4c", 0.2627, 0.25, 0.392], ["O", "4c", 0.4848, 0.25, 0.6496], ["O", "4c", 0.5001, 0.25, 0.1055]], "relaxed_in": "r²SCAN", "starting_structure": "a calculated one from the Materials Project"}, "ground_state": {"method": "r²SCAN", "program": "dft", "energy_above_hull_meV_per_atom": 72, "magnetic_order": "none"}, "notes_on_the_results": {"notes": ["The zone's boundary is listed only where a wave doubles the cell. The softest mode there has 44% of its kinetic energy on Hf, 37% on Y and 19% on O, and moves the atoms mostly along a.", "The remaining notes are on the crystal's structure and ground state.", "Another structure of this formula, one from the Materials Project in space group Pnma too but with its atoms arranged differently, lies 40 meV per atom below the crystal."]}, "run_times": {"this_property": ["r²SCAN single point (32 atoms, 32 k-points): 33 s on 4 vCPUs (AMD EPYC).", "r²SCAN single point, 128 runs: from 13 s (32 atoms, 32 k-points) to 48 s (64 atoms, 16 k-points) on 16 vCPUs, summing to 54 min.", "r²SCAN DFPT permittivity and Born charges with their ground state (32 atoms, 24 k-points, further k-points of its own for the field's response): 27 s on 16 vCPUs (AMD EPYC).", "phonopy, phonon spectrum and thermal properties from given force constants (32 atoms): 9 s on 4 vCPUs (Intel Xeon).", "phonopy, phonon density of states from given force constants (32 atoms): 4 s on 4 vCPUs (Intel Xeon).", "phonopy, phonon dispersion from given force constants (32 atoms): 3 s on 4 vCPUs (Intel Xeon).", "Together these used 15 vCPU-hours."]}}